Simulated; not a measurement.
{"formula": "Sr3FeSbO7", "space_group": "I4mm", "property": "band gap", "method": {"name": "HSE06, without phonons or spin–orbit coupling, but for the values that name the coupling", "program": "dft", "known_error": "In our tests on 44 magnetic insulators of 3d metals, HSE06 missed the measured gap, mostly an edge of absorption, by 0.7 eV on average, and was usually too wide."}, "notes": ["Whether the gap is direct is judged in the zone of the magnetic cell, which is twice as large as the crystal's primitive cell and folds its bands.", "That is with the moments along c, and is only an estimate, since a magnet's band edges may be other states in the two methods.", "The remaining notes are on the crystal's structure and ground state.", "r²SCAN+U can choose the wrong magnetic order, or give one to a crystal that really has none."], "structure": {"cell": {"a": 3.942, "c": 21.156}, "sites": [["Sr", "2a", 0, 0, 0], ["Sr", "2a", 0, 0, 0.1647], ["Sr", "2a", 0, 0, 0.3718], ["Fe", "2a", 0, 0, 0.5752], ["Sb", "2a", 0, 0, 0.7806], ["O", "2a", 0, 0, 0.4826], ["O", "2a", 0, 0, 0.6905], ["O", "2a", 0, 0, 0.8748], ["O", "4b", 0, 0.5, 0.085], ["O", "4b", 0, 0.5, 0.2858]], "relaxed_in": "r²SCAN+U (U = 2.5 eV on Fe)", "starting_structure": "a calculated one, made by putting other elements into a structure from the Materials Project or the Crystallography Open Database and relaxing it with the learned potential PET-OMat"}, "values": {"band_gap_eV": 2.5, "gap_type": "indirect", "least_direct_gap_eV": 3.15, "band_gap_with_spin_orbit_eV": 2.5, "sizes_of_the_largest_moments_within_atomic_spheres_μB": {"Fe": 3.91, "O": 0.15}}, "ground_state": {"method": "r²SCAN+U", "program": "dft", "energy_above_hull_meV_per_atom": 36, "band_gap_eV": 1.64, "band_gap_with_spin_orbit_eV": 1.63, "magnetic_order": "antiferromagnetic"}, "notes_on_the_results": {"notes": ["Spin–orbit coupling doesn't change the gap in r²SCAN+U on this structure, and so is taken not to change HSE06's."]}, "run_times": {"this_property": ["HSE06 single point with band energies (24 atoms, 20 k-points, bands at 4 k-points, spin-polarised): 78 s on 16 vCPUs (Intel Xeon)."]}}